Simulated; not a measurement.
{"formula": "Sc4RhPd2Ag", "space_group": "R-3m", "property": "plasma frequency and Fermi velocity", "method": {"name": "r²SCAN", "program": "The DFT code and BoltzTraP2 26.3.1", "known_error": "In our tests on 28 metals, its plasma frequencies missed the measured ones by 13% in the median and were mostly too high, most of all in the magnets Fe and FeSn, at 1.7 and 2.6 times the measured."}, "notes": ["BoltzTraP2 interpolated the bands from 396 irreducible k-points. The sums over the Fermi surface are at 300 K, without spin–orbit coupling. The plasma frequency is Drude's, unscreened. All electrons are taken to have one mean free path λ, which isn't calculated. Correlations that make electrons heavier are left out."], "structure": {"cell": {"a": 4.667, "c": 22.96}, "sites": [["Sc", "6c", 0, 0, 0.1202], ["Sc", "6c", 0, 0, 0.3714], ["Rh", "3a", 0, 0, 0], ["Pd", "6c", 0, 0, 0.2506], ["Ag", "3b", 0, 0, 0.5]], "relaxed_in": "r²SCAN", "starting_structure": "a calculated one from the Alexandria database"}, "values": {"plasma_frequency_eV": 5.11, "rms_fermi_velocity_1e5_m_per_s": 5.8, "resistivity_times_mean_free_path_1e-16_ohm_m2": 11.5, "lowest_plasma_frequency_eV": 4.98, "highest_plasma_frequency_eV": 5.17, "resistivity_times_mean_free_path_along_best_axis_1e-16_ohm_m2": 11.3, "resistivity_times_mean_free_path_along_worst_axis_1e-16_ohm_m2": 12.1}, "ground_state": {"method": "r²SCAN", "program": "dft", "energy_above_hull_meV_per_atom": 8, "magnetic_order": "none"}, "notes_on_the_results": {"notes": ["The plasma frequency is 5.17 eV in the ab plane and 4.98 along c, with a root mean square of 5.11. On their own k-mesh, these sums have 0.54 states per eV and atom at the Fermi level.", "The resistivity times λ is 11.3 × 10⁻¹⁶ Ω m² in the ab plane and 12.1 along c, with a harmonic mean of 11.5."]}, "run_times": {"this_property": ["r²SCAN single point with band energies, 2 runs (8 atoms, 338 k-points): 13 s (bands at 58 k-points) and 29 s (bands at 144 k-points) on 4 vCPUs (AMD EPYC).", "r²SCAN single point with band energies, 3 runs (8 atoms, 338 k-points): from 13 s (bands at 320 k-points) to 17 s (bands at 396 k-points) on 16 vCPUs (AMD EPYC), summing to 44 s.", "BoltzTraP2, band interpolation and Boltzmann transport, 3 runs (8 atoms, 5 bands): from 6 s (58 irreducible k-points) to 6 s (396 irreducible k-points) on 4 vCPUs (Intel Xeon), summing to 18 s.", "Together these used 16 vCPU-minutes."]}}